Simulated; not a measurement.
{"formula": "LaYCrN4", "space_group": "P2_1/m", "property": "electric field gradients and quadrupole couplings", "method": {"name": "r²SCAN", "program": "dft", "known_error": "In our tests on 74 crystals, 83 quadrupole couplings of various elements lay typically 10% from the measured ones, and within 25% four times in five, though small ones can be far off."}, "notes": ["The gradients are for atoms at rest. Vzz is the tensor's principal value of largest size. A coupling is the size of eQVzz/h, for the isotope's tabulated quadrupole moment Q (Stone, IAEA, INDC(NDS)-0833, 2021). A site's number counts its element's sites in the structure's order.", "The remaining notes are on the crystal's structure and ground state.", "The gap in r²SCAN is typically 20 to 30% too narrow, by our tests."], "caution": "Some of these results are doubtful; see the notes after them.", "structure": {"cell": {"a": 5.566, "b": 5.528, "c": 6.913, "beta": 108.19}, "sites": [["La", "2e", 0.218, 0.25, 0.4316], ["Y", "2e", 0.2937, 0.25, 0.9618], ["Cr", "2e", 0.7397, 0.25, 0.8119], ["N", "2e", 0.9143, 0.25, 0.0602], ["N", "2e", 0.9383, 0.25, 0.6618], ["N", "4f", 0.4651, 0.5067, 0.2418]], "relaxed_in": "r²SCAN", "starting_structure": "a calculated one from the Alexandria database"}, "values": {"sites": {"La": {"Vzz_1e21_V_per_m2": -12.8, "asymmetry": 0.18, "isotope": "139La", "quadrupole_coupling_size_MHz": 63.6, "highest_NQR_line_MHz": 13.6}, "Y": {"Vzz_1e21_V_per_m2": -10.1, "asymmetry": 0.73}, "Cr": {"Vzz_1e21_V_per_m2": 2.33, "asymmetry": 0.47, "isotope": "53Cr", "quadrupole_coupling_size_MHz": 8.45, "highest_NQR_line_MHz": 4.38}, "N1": {"Vzz_1e21_V_per_m2": -1.67, "asymmetry": 0.12, "Vzz_axis": "towards a neighbouring Cr", "isotope": "14N", "quadrupole_coupling_size_MHz": 0.824, "highest_NQR_line_MHz": 0.642}, "N2": {"Vzz_1e21_V_per_m2": 1.2, "asymmetry": 0.37, "Vzz_axis": "along b", "isotope": "14N", "quadrupole_coupling_size_MHz": 0.593, "highest_NQR_line_MHz": 0.499}, "N3": {"Vzz_1e21_V_per_m2": 1.24, "asymmetry": 0.95, "Vzz_axis": "at 86° to its shortest bond (to Cr)", "isotope": "14N", "quadrupole_coupling_size_MHz": 0.615, "highest_NQR_line_MHz": 0.607}}}, "ground_state": {"method": "r²SCAN", "program": "dft", "energy_above_hull_meV_per_atom": 44, "magnetic_order": "none"}, "notes_on_the_results": {"notes": ["By Löwdin's projections, N1's p orbital along the axis of Vzz holds 1.33 electrons, and the two across it 1.34 each on average; N2's p orbital along the axis of Vzz holds 1.36 electrons, and the two across it 1.37 each on average; N3's p orbital along the axis of Vzz holds 1.34 electrons, and the two across it 1.36 each on average. These counts move charge from anions to cations, so they compare only between sites with like neighbours, and to about 0.03 electron. In our tests an imbalance of under 0.2 electron followed the gradient poorly.", "Where the asymmetry is near 1, Vzz's sign and axis say little."]}, "run_times": {"this_property": ["r²SCAN single point with electric field gradients (14 atoms, 200 k-points): 23 s on 4 vCPUs (AMD EPYC).", "r²SCAN single point (14 atoms, 200 k-points): 33 s on 4 vCPUs (AMD EPYC).", "Together these used 3.7 vCPU-minutes."]}}